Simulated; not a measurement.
{"formula": "NiPd2S2", "space_group": "Ibam", "property": "band gap", "method": {"name": "HSE06, without phonons or spin–orbit coupling", "program": "dft", "known_error": "In our tests HSE06 closed several narrow gaps, of up to 0.3 eV, and an optical one of 0.75 eV. A zero can also be false where the real crystal has a lower symmetry."}, "notes": ["The calculation keeps the crystal's symmetry, so it could miss a gap that needs orbitals or charges to order, or atoms to pair."], "values": {"band_gap_eV": 0.0}, "structure": {"cell": {"a": 5.839, "b": 10.231, "c": 4.858}, "sites": [["Ni", "4a", 0, 0, 0.25], ["Pd", "8j", 0.1192, 0.379, 0], ["S", "8j", 0.2164, 0.1387, 0]], "relaxed_in": "r²SCAN", "starting_structure": "a calculated one from the Alexandria database"}, "ground_state": {"method": "r²SCAN", "program": "dft", "energy_above_hull_meV_per_atom": 112, "band_gap_eV": 0.0, "magnetic_order": "none"}, "run_times": {"this_property": ["HSE06 single point with band energies (10 atoms, 135 k-points, bands at 16 k-points): 34 s on 16 vCPUs (AMD EPYC).", "HSE06 single point (10 atoms, 135 k-points): 18 s on 16 vCPUs (AMD EPYC).", "Together these used 14 vCPU-minutes."]}}